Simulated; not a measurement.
{"formula": "InGaAs2", "space_group": "P-4m2", "property": "piezoelectric response", "method": {"name": "r²SCAN+rVV10, from the Berry phases and stresses of strained cells, the Born charges and the vibrations at Γ, at 0 K, with the response to a field in r²SCAN", "program": "dft", "known_error": "In our tests of r²SCAN on three crystals like wurtzite, d₃₃ was 2 to 20% from the measured one, and a soft crystal's coefficients, or those whose electrons' and atoms' parts largely cancel, can be much further off."}, "notes": ["The coefficients are the independent ones of one domain, in Voigt's notation, with x along a and y in the plane of a and b. e is for a held strain, and d for a free crystal."], "caution": "Some of these results are doubtful; see the notes after them.", "values": {"largest_longitudinal_e_C_per_m2": 0.18, "largest_longitudinal_d_pC_per_N": 1.9, "largest_shear_d_pC_per_N": 3.7, "size_of_hydrostatic_d_pC_per_N": 0.0, "largest_longitudinal_g_mV_m_per_N": 14.0, "largest_thickness_coupling_k2_percent": 0.2, "largest_shear_thickness_coupling_k2_percent": 0.4, "largest_clamped_film_e31f_C_per_m2": 0.18, "largest_harvesting_figure_GPa": 0.2, "e_C_per_m2": {"e15": 0.14, "e31": 0.18}, "d_pC_per_N": {"d15": 3.0, "d31": 1.9}, "elastic_constants_GPa": {"C11": 121, "C12": 26.7, "C13": 50.6, "C33": 101, "C44": 46.6, "C66": 24.1}}, "structure": {"cell": {"a": 4.136, "c": 5.898}, "sites": [["In", "1a", 0, 0, 0], ["Ga", "1c", 0.5, 0.5, 0.5], ["As", "2g", 0, 0.5, 0.2702]], "relaxed_in": "r²SCAN+rVV10", "starting_structure": "a calculated one from the Materials Project"}, "ground_state": {"method": "r²SCAN+rVV10", "program": "dft", "energy_above_hull_meV_per_atom": 23, "magnetic_order": "none"}, "notes_on_the_results": {"notes": ["The longitudinal e is largest in size along (x, y, z) = (0.82, 0.00, 0.58), at +0.18 C/m². Of that, +0.99 comes from the electrons with the atoms held, and −0.81 from the atoms' shifts.", "A plate's most nearly longitudinal thickness vibration has a coupling k² of up to 0.2%, with the plate's normal along (x, y, z) = (0.81, 0.00, 0.58). Along it, the static permittivity with the cell held is 15.1, and the stiffness against stretching is 129 GPa. A shear thickness vibration's k² is up to 0.4%, with the normal along (x, y, z) = (0.50, 0.50, 0.71). Its motion is along (x, y, z) = (0.71, −0.71, 0.00), with an e of 0.16 C/m² in size and a stiffness at zero field of 46.9 GPa. The static permittivity along that normal is 15.0.", "In a film that its substrate holds in the plane, the transverse coefficient e₃₁,f, which is the charge on its faces for a stretch in the plane, is up to 0.18 C/m² in size, with the film's normal along c. With that normal, e₃₁,f is −0.18 C/m² for a stretch along (x, y, z) = (0.00, 1.00, 0.00), against +0.18 for one across that. Of the −0.18, −0.84 comes from the electrons with the atoms held, and +0.66 from the atoms' shifts, to which the vibration at 247 cm⁻¹ (51% Ga and 45% As, by kinetic energy) gives +0.53. The harvesting figure e₃₁,f²/ε is up to 0.2 GPa, with the normal along c, where the film's relative permittivity is 14.7.", "In size, the largest longitudinal d is 1.9 pC/N, along (x, y, z) = (0.82, 0.00, 0.58). The largest voltage coefficient g of a plate with electrodes on its faces, which is d over the free crystal's permittivity, both along its normal, is 14.0 mV m/N, along (x, y, z) = (0.81, 0.00, 0.58). The largest shear coefficient of any cut is 3.7 pC/N in size, with the field along c, and the shear in the plane normal to the field. The crystal isn't polar, so an equal pressure on all sides gives no polarisation.", "The electrons' and the atoms' parts largely cancel, so e and the figures that follow from it are rough.", "The remaining notes are on the crystal's structure and ground state.", "Another structure of this formula, one from Alexandria in space group I-42d, lies 15 meV per atom below the crystal.", "In r²SCAN+rVV10, a gap as narrow as this crystal's is often half the real one, or less."]}, "run_times": {"this_property": ["r²SCAN+rVV10 finite-difference Γ-point phonons with their ground state (4 atoms, 392 k-points): 33 s on 16 vCPUs (AMD EPYC).", "r²SCAN DFPT permittivity and Born charges with their ground state (4 atoms, 392 k-points, further k-points of its own for the field's response): 67 s on 4 vCPUs (AMD EPYC).", "r²SCAN+rVV10 single point with Berry-phase polarisation, 5 runs (4 atoms, 968 k-points): 34 to 73 s each on 4 vCPUs (AMD EPYC), summing to 4.4 min.", "Together these used 31 vCPU-minutes."]}}